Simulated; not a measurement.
{"formula": "Li2GeSiS4", "space_group": "Pmn2_1", "property": "electric field gradients and quadrupole couplings", "method": {"name": "r²SCAN", "program": "dft", "known_error": "In our tests on 74 crystals, 83 quadrupole couplings of various elements lay typically 10% from the measured ones, and within 25% four times in five, though small ones can be far off."}, "notes": ["The gradients are for atoms at rest. Vzz is the tensor's principal value of largest size. A coupling is the size of eQVzz/h, for the isotope's tabulated quadrupole moment Q (Stone, IAEA, INDC(NDS)-0833, 2021). A site's number counts its element's sites in the structure's order.", "The remaining notes are on the crystal's structure and ground state.", "The gap in r²SCAN is typically 20 to 30% too narrow, by our tests."], "caution": "Some of these results are doubtful; see the notes after them.", "values": {"sites": {"Li": {"Vzz_1e21_V_per_m2": -0.07, "asymmetry": 0.88, "Vzz_axis": "at 55° to its shortest bond (to S)", "isotope": "7Li", "quadrupole_coupling_size_MHz": 0.068, "highest_NQR_line_MHz": 0.038}, "Ge": {"Vzz_1e21_V_per_m2": -9.41, "asymmetry": 0.65, "isotope": "73Ge", "quadrupole_coupling_size_MHz": 44.6, "highest_NQR_line_MHz": 7.18}, "Si": {"Vzz_1e21_V_per_m2": 1.68, "asymmetry": 0.67}, "S1": {"Vzz_1e21_V_per_m2": -11.3, "asymmetry": 0.71, "isotope": "33S", "quadrupole_coupling_size_MHz": 19.0, "highest_NQR_line_MHz": 10.3}, "S2": {"Vzz_1e21_V_per_m2": 10.5, "asymmetry": 0.99, "isotope": "33S", "quadrupole_coupling_size_MHz": 17.7, "highest_NQR_line_MHz": 10.2}, "S3": {"Vzz_1e21_V_per_m2": 12.2, "asymmetry": 0.29, "isotope": "33S", "quadrupole_coupling_size_MHz": 20.4, "highest_NQR_line_MHz": 10.3}}}, "structure": {"cell": {"a": 8.799, "b": 6.378, "c": 5.806}, "sites": [["Li", "4b", 0.2469, 0.1842, 0], ["Ge", "2a", 0, 0.7151, 0.0104], ["Si", "2a", 0, 0.3431, 0.4819], ["S", "2a", 0, 0.3528, 0.1088], ["S", "2a", 0, 0.6645, 0.5949], ["S", "4b", 0.2028, 0.1926, 0.5815]], "relaxed_in": "r²SCAN", "starting_structure": "a calculated one from the Alexandria database"}, "ground_state": {"method": "r²SCAN", "program": "dft", "energy_above_hull_meV_per_atom": 33, "magnetic_order": "none"}, "notes_on_the_results": {"notes": ["Where the asymmetry is near 1, Vzz's sign and axis say little."]}, "run_times": {"this_property": ["r²SCAN single point with electric field gradients (16 atoms, 120 k-points): 25 s on 4 vCPUs (Intel Xeon)."]}}